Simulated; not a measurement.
{"series": "Knocking F, kicked with any ligands of its own, off bare Ge(100), with buckled dimers (p(2×2)), along the normal, after a modification (2 in the cell, or 1.6 per nm²)", "what_changes": "the modifier, and with it the site", "about": "These values are gathered from the members' own records, and the series may have further members that aren't given here. A pair of members is compared in the methods that have both. The methods disagree on it if two put it in opposite orders, each by more than any stated margin, and it's otherwise too close to tell if one is within that margin. Signs are counted likewise. A percentage is null where the mean size is within the margin. Agreement between methods doesn't show that they're right.", "quantities": [{"quantity": "the least kick that takes it off, in eV", "methods_and_checks": ["Molecular dynamics in r²SCAN in VASP, on few k-points, with each threshold found to within 3%. Where surfaces are compared, each has one site, chosen for its few bonds to the host, and beside a foreign atom if any is. It needn't be the easiest site. A group's atoms all get the same velocity, and the threshold for a recoil of just one of them could be quite different. A sample was searched again in other functionals. Three thresholds in r²SCAN were checked against electron-beam damage. A threshold's largest part is the energy to free an atom, which was checked by 24 elements' cohesive energies, without zero-point or spin–orbit terms. In r²SCAN those are a mean of 0.36 eV (6%) off, and the differences between elements 0.51 eV (25%), of which 94% have the right sign. The three thresholds meet the marks that were set beforehand, but those differences miss theirs, of 20%, so a comparison between elemental solids is rough."], "members": [{"member": "added F: F from atom 72, with 1 bond to Ge", "r²SCAN": 5.06}, {"member": "added HF: F from atom 73, with 1 bond to Ge", "r²SCAN": 5.11}]}, {"quantity": "the frozen removal energy, in eV", "methods_and_checks": ["In VASP, on few k-points. The energy to take the kicked atoms far away with every atom frozen, theirs and the slab's, as single points on the r²SCAN structure. The slab and the free atoms are each neutral, and each the lowest that a few starting spins led to. The other methods start from r²SCAN's electronic states, and only rVV10 has long-range dispersion. Nothing relaxes, so it's more than a desorption energy. It can't be measured."], "members": [{"member": "added F: F from atom 72, with 1 bond to Ge", "r²SCAN": 4.8, "r²SCAN+rVV10": 4.83, "PBEsol": 5.16, "RPBE": 4.6, "HSE06": 4.66}, {"member": "added HF: F from atom 73, with 1 bond to Ge", "r²SCAN": 4.86, "r²SCAN+rVV10": 4.89, "PBEsol": 5.22, "RPBE": 4.67, "HSE06": 4.72}], "agreement": {"margin": 0.1, "all methods": {"on_each_member's_sign": {"agree": 2, "disagree": 0}, "on_each_pair's_order": {"agree": 0, "disagree": 0, "too_close_to_tell": 1}}, "r²SCAN+rVV10 against r²SCAN": {"on_each_member's_sign": {"agree": 2, "disagree": 0}, "on_each_pair's_order": {"agree": 0, "disagree": 0, "too_close_to_tell": 1}, "mean_difference": 0.03, "mean_absolute_difference_as_percent_of_the_mean_size": 0.6, "mean_absolute_difference_in_changes_between_members_as_percent_of_their_mean_size": null}, "PBEsol against r²SCAN": {"on_each_member's_sign": {"agree": 2, "disagree": 0}, "on_each_pair's_order": {"agree": 0, "disagree": 0, "too_close_to_tell": 1}, "mean_difference": 0.36, "mean_absolute_difference_as_percent_of_the_mean_size": 7.5, "mean_absolute_difference_in_changes_between_members_as_percent_of_their_mean_size": null}, "RPBE against r²SCAN": {"on_each_member's_sign": {"agree": 2, "disagree": 0}, "on_each_pair's_order": {"agree": 0, "disagree": 0, "too_close_to_tell": 1}, "mean_difference": -0.195, "mean_absolute_difference_as_percent_of_the_mean_size": 4.0, "mean_absolute_difference_in_changes_between_members_as_percent_of_their_mean_size": null}, "HSE06 against r²SCAN": {"on_each_member's_sign": {"agree": 2, "disagree": 0}, "on_each_pair's_order": {"agree": 0, "disagree": 0, "too_close_to_tell": 1}, "mean_difference": -0.14, "mean_absolute_difference_as_percent_of_the_mean_size": 2.9, "mean_absolute_difference_in_changes_between_members_as_percent_of_their_mean_size": null}}}]}